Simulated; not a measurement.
{"formula": "YbPtGe", "space_group": "Pnma", "property": "optical response and colour of a metal", "method": {"name": "r²SCAN", "program": "dft", "known_error": "In our tests on 21 metals, its reflectance near 633 nm missed the measured one by 4 percentage points in the median, but by 19 to 28 in copper, TiN and AuAl₂, and in an earlier test by 38 in VN."}, "notes": ["The spectrum is that of independent particles, without local fields or spin–orbit coupling. The free electrons' damping isn't calculated, but taken as 0.1 eV. The transitions between bands are smeared by 0.1 eV, and their lifetimes, which would smooth peaks and dips, are left out.", "A reflectance is a flat surface's at normal incidence, and the colour is that of its mirror reflection in daylight. They and ε are means over polarisations. The film is free-standing and has that mean ε, and the sunlight is AM1.5G. The sphere is far smaller than the wavelength, and a value for a range is a mean over photon energy.", "Correlation, which makes the electrons of a narrow f band heavier, is left out, so the real plasma energies are probably lower. r²SCAN misplaces the f levels of Yb, so the transitions from or to them are unreliable.", "The lowest plasmon is taken as the first energy at which ε₁ rises through zero with an ε₂ under 2, or under 5 if that zero is sharp. The strongest peak of energy loss can lie far higher. Over 8 eV ε₁ often grazes zero, so the plasmon can be many eV wide, and another zero could have counted. Its energy hasn't been tested against measurement.", "The remaining notes are on the crystal's structure and ground state.", "A real form can lie above another if it is made at high pressure or temperature. DFT can also misrank two forms, as r²SCAN puts rutile above anatase, and hcp Co above bcc.", "r²SCAN binds trivalent Yb too weakly, by about 0.6 eV for each Yb atom beyond its usual error, and divalent YbCl₂ by 0.4, in our tests against measurement. It also puts Yb's filled 4f levels too high, which narrows the gap of a compound of divalent Yb or closes it."], "caution": "The crystal's structure or ground state is in some doubt; see the notes after the results.", "structure": {"cell": {"a": 7.008, "b": 4.374, "c": 7.481}, "sites": [["Yb", "4c", 0.0051, 0.25, 0.2027], ["Pt", "4c", 0.2965, 0.25, 0.913], ["Ge", "4c", 0.1885, 0.25, 0.5859]], "relaxed_in": "r²SCAN", "starting_structure": "a calculated one from the Materials Project"}, "values": {"unscreened_plasma_energy_of_free_electrons_eV": 3.06, "least_unscreened_plasma_energy_over_polarisations_eV": 2.49, "polarisation_of_plasmon_and_onset": "along b", "lowest_plasmon_eV": 15.34, "interband_onset_eV": null, "reflectance_percent": {"450 nm": 39, "550 nm": 46, "633 nm": 47, "650 nm": 48}, "permittivity_at_633_nm": {"ε1": 0.07, "ε2": 12}, "interband_ε2": {"0.5 eV": 77, "0.75 eV": 54, "1 eV": 42, "1.25 eV": 21, "1.5 eV": 13, "2 eV": 12, "3 eV": 9.8, "5 eV": 8.3}, "colour_CIELAB": {"L*": 73, "a*": -3, "b*": 5, "C*": 6}, "sunlight_absorbed_by_an_opaque_piece_percent": 44, "daylight_through_a_10_nm_film_percent": 35, "width_of_hyperbolic_range_eV": 0.0, "absorption_of_a_small_sphere_in_water_um2_per_um3": {"400 to 700 nm": 20, "700 to 1350 nm": 7.4}, "mean_interband_ε2_from_800_to_2500_nm": 39}, "ground_state": {"method": "r²SCAN", "program": "dft", "energy_above_hull_meV_per_atom": 6, "magnetic_order": "none"}, "notes_on_the_results": {"notes": ["The free electrons' plasma energy is 3.06 eV (3.0 along a, 3.6 along b and 2.5 along c). The plasmon is given for light polarised along b, where the crystal conducts best. That polarisation's ε₁ first rises through zero at 2.03 eV, but with an ε₂ of 13 that is too damped to count as a plasmon. The lowest zero that is sharp, or has little loss, is the plasmon at 15.34 eV.", "For light polarised along b, the ε₂ of the transitions between bands is already over 1 at 0.3 eV, the lowest energy that is looked at, so no onset is given. A clear window, in which it stays under 1 just above the plasmon, is looked for only where the plasmon lies under 5 eV.", "At 633 nm, by axis, ε is 5.2 + 13i along a, −1.6 + 11i along b and −3.4 + 11i along c. Depending on the polarisation, it reflects 42% along a, 47% along b and 51% along c, a contrast of 10 points by the unrounded values.", "The absorption of a small sphere of it in water has no strong, clear peak between 0.5 and 5 eV, but rises to 47 μm² per μm³ by 5 eV. The sphere's plasmon needs ε₁ near −3.5 and a small ε₂.", "From 5.34 eV to 6.46 eV, ε₁ is negative for one polarisation and positive for another, and that is the widest of several such stretches. But to count as hyperbolic it has to be larger in size than ε₂ in both, and no such range is 0.05 eV wide. Within that stretch it comes nearest at 5.72 eV, where ε is 1.1 + 6.2i along a, −0.12 + 7.8i along b and −1.1 + 6.8i along c.", "The remaining notes are on the crystal's structure and ground state.", "The crystal lies 6 meV per atom above another structure of this formula, one built by analogy with a form of SmPtGe, in space group Pmmn.", "Spin–orbit coupling takes the ground state's density of states at the Fermi level from 0.96 to 2.05 per eV per atom. So large a change may come from a sharp peak, and is then unreliable."]}, "run_times": {"this_property": ["r²SCAN single point with independent-particle optics (12 atoms, 240 k-points, 60-point k-mesh for the optics, 223 bands, k·p interpolation between the k-points): 3.5 min on 4 vCPUs (AMD EPYC)."]}}